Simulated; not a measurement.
{"series": "Scattering at Ir(110), under a thin layer or a sheet", "what_changes": "the layer", "about": "These values are gathered from the members' own records, and the series may have further members that aren't given here. A pair of members is compared in the methods that have both. The methods disagree on it if two put it in opposite orders, each by more than any stated margin, and it's otherwise too close to tell if one is within that margin. Signs are counted likewise. A percentage is null where the mean size is within the margin. Agreement between methods doesn't show that they're right.", "quantities": [{"quantity": "drift_lost", "methods_and_checks": ["Plane-wave PAW DFT in the DFT code gave the probabilities with which the face reflects each Bloch state at the Fermi level of a half-infinite crystal into each other one. Boltzmann's equation then gave what that costs a current along the face, with the crystal's own band velocities and one mean free path for all states. Nothing is fitted. Structures were relaxed in r²SCAN (with rVV10 under a sheet), in cells about 1 nm wide, but for steps and ordered layers. A learned potential first relaxed any defects and roughness, and annealed or melted any cover that was laid at random, which may have ordered. All methods share those structures. Faces and their endings were chosen by their geometry, and not by their energies. drift_lost is 0 for a face that keeps every electron's velocity along it, and 1 for a diffuse one, and it passes 1 where electrons are turned back. One minus it is the specularity that gives a thick film the same resistivity under Fuchs' boundary condition on this crystal's own Fermi surface. That isn't the one that the free-electron formula would fit, nor the share that keeps its wavevector. The added resistivity times the thickness is for one such face on a film that is much thicker than the mean free path, and doesn't depend on that path. Both are means over the current's directions in the face, unless one is named. A point defect's cross-section is the rise in drift_lost over the flat bare face's, times the area for each defect. The atoms are frozen. Left out are roughness on scales beyond the cell, any conduction by surface states or by a covering layer itself, collisions while an electron lingers at the face, and a thin film's own quantised bands. This method missed its lab check. The main method differed from 14 measured rises in resistivity of thin single-crystal films, of 6 elemental metals, by a factor of 1.8 on average (all too low), with a guessed roughness or cover and the other face diffuse. In the one magnet it was over fourfold too low. It differed from 12 measured effects of covering or roughening a face by a factor of 2.0 on average, and on differences between one metal's covers did hardly better than predicting none. Nearly all of those measurements are from one laboratory. No compound has a firm check. Earlier calculations of scattering at faces missed too. For adsorbates in eight small cells, a cutoff of 570 eV, a thicker slab and a denser self-consistent mesh each moved drift_lost by at most 1.5%, four times the summed k-points by at most 3% (but one bare face's by 7%), and a deeper and finer relaxation by at most 6%. Cells 1.5 times as wide moved it by at most 3% for four rough faces and by +13% for an oxidised one, and raised four lone adsorbates' cross-sections by 0 to 23%. A smearing of 0.2 eV can itself change a face's reflections. Quantum wave packets, in tight-binding models fitted to DFT, were run on wide unrelaxed films 4 to 10 nm thick, with a lifetime of 15 fs. Their rise over the bulk's resistivity was the following multiple of this model's for the same finite film: 1.07 to 1.4 for rough Cu(111) and Cu(100), 1.4 to 1.6 for rough Rh(111), 1.6 to 2.4 for rough Mo(100), 0.8 to 0.9 for flat Cu(111), 1.2 to 1.3 for flat Rh(111), and 1.6 to 1.9 for flat Mo(100). On flat Cu(100) they gave a rise of 2 to 4%, where this model gives under 0.5%."], "members": [{"member": "flat and bare", "r²SCAN": 0.477, "PBEsol": 0.488, "LAK": 0.484, "PBEsol+SOC": 0.436}, {"member": "a thin quenched layer of Al2O3", "r²SCAN": 0.717, "PBEsol": 0.717, "LAK": 0.74, "PBEsol+SOC": 0.679}, {"member": "a thin quenched layer of IrO2", "r²SCAN": 0.844, "PBEsol": 0.849, "LAK": 0.858, "PBEsol+SOC": 0.815}, {"member": "a thin quenched layer of SiO2", "r²SCAN": 0.783, "PBEsol": 0.786, "LAK": 0.803, "PBEsol+SOC": 0.752}, {"member": "a thin quenched layer of TiN", "note": "So thin a layer of TiN can crystallise as it cools, and its scattering then hangs on how its count of atoms fits the cell.", "r²SCAN": 0.658, "PBEsol": 0.678, "LAK": 0.655, "PBEsol+SOC": 0.664}], "agreement": {"margin": 0.02, "all methods": {"on_each_member's_sign": {"agree": 5, "disagree": 0}, "on_each_pair's_order": {"agree": 9, "disagree": 0, "too_close_to_tell": 1}}, "PBEsol against r²SCAN": {"on_each_member's_sign": {"agree": 5, "disagree": 0}, "on_each_pair's_order": {"agree": 10, "disagree": 0}, "mean_difference": 0.0078, "mean_absolute_difference_as_percent_of_the_mean_size": 1.1, "mean_absolute_difference_in_changes_between_members_as_percent_of_their_mean_size": 5.6}, "LAK against r²SCAN": {"on_each_member's_sign": {"agree": 5, "disagree": 0}, "on_each_pair's_order": {"agree": 10, "disagree": 0}, "mean_difference": 0.0122, "mean_absolute_difference_as_percent_of_the_mean_size": 1.9, "mean_absolute_difference_in_changes_between_members_as_percent_of_their_mean_size": 7.6}, "PBEsol+SOC against r²SCAN": {"on_each_member's_sign": {"agree": 5, "disagree": 0}, "on_each_pair's_order": {"agree": 9, "disagree": 0, "too_close_to_tell": 1}, "mean_difference": -0.0266, "mean_absolute_difference_as_percent_of_the_mean_size": 4.2, "mean_absolute_difference_in_changes_between_members_as_percent_of_their_mean_size": 12.0}}}]}